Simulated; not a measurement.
{"formula": "KAgCl2", "space_group": "Cmcm", "property": "Bader charges", "method": {"name": "r²SCAN+rVV10, with Bader's analysis of the density", "program": "our DFT code", "known_error": "In our tests on over 100 crystals, our DFT code's and VASP's mean charges of an element differed by 0.01 e in the median, and by about 0.3 e at most, in perchlorates, where our DFT code's match a calculation with all the electrons."}, "notes": ["A Bader charge is not an oxidation state: in a salt it's usually smaller, and in an alloy it also counts how the atoms share the space.", "Our own script averages the atoms' charges, and gives any maximum of the density on a bond between two like atoms of a non-metal or metalloid to those atoms.", "The remaining notes are on the crystal's structure and ground state.", "r²SCAN+rVV10 puts Cu's and Ag's filled d levels too high, so such a compound's gap is typically 1 to 2 eV too narrow, and can close."], "values": {"mean_charges_e": {"K": 0.86, "Ag": 0.55, "Cl": -0.71}, "mean_basin_volumes_Å3": {"K": 21.0, "Ag": 23.1, "Cl": 31.3}}, "structure": {"cell": {"a": 4.237, "b": 14.187, "c": 7.11}, "sites": [["K", "4c", 0, 0.393, 0.25], ["Ag", "4c", 0, 0.1349, 0.25], ["Cl", "4a", 0, 0, 0], ["Cl", "4c", 0, 0.7323, 0.25]], "relaxed_in": "r²SCAN+rVV10", "starting_structure": "a calculated one, made by putting other elements into a structure from the Materials Project or the Crystallography Open Database and relaxing it with the learned potential PET-OMat"}, "ground_state": {"method": "r²SCAN+rVV10", "program": "our DFT code", "energy_above_hull_meV_per_atom": 34, "magnetic_order": "none"}, "notes_on_the_results": {"notes": ["The remaining notes are on the crystal's structure and ground state.", "Another structure of this formula, one from Alexandria in space group P2_1/c, lies 18 meV per atom below the crystal."]}, "run_times": {"this_property": ["Our DFT code, r²SCAN+rVV10 single point with Bader charges (8 atoms, 192 k-points): 23 s on 4 vCPUs (Intel Xeon)."]}}